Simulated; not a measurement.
{"formula": "HgGa2Se4", "space_group": "I-4", "property": "dielectric response", "method": {"name": "r²SCAN perturbation theory for the field, and r²SCAN+rVV10 finite displacements for the vibrations, at 0 K", "program": "dft", "known_error": "In our tests against measurements, in r²SCAN, electronic permittivities of main-group and closed-shell compounds were typically 4% too high (65 crystals), and static ones under 20 were 4% off (85, mostly measured at room temperature)."}, "notes": ["In our tests on crystals that have gaps under 1.5 eV and no Pb or Bi, the electronic permittivity was up to 40% off.", "The indices and the reflectance, at normal incidence, hold well below the gap and above the vibrations, and the polarisability is by Clausius and Mossotti's relation. A single permittivity is a mean over directions, and the single index and the reflectance follow from the mean electronic permittivity. The principal indices are listed lowest first, and the birefringence is their spread.", "Tensors have x along a and y in the plane of a and b, and a Born tensor is that of the atom at its site's listed position, with a row for each direction of the field. An element's sites are numbered in the structure's order.", "The listed frequencies are harmonic, at Γ and transverse, with each degenerate set given once. Stability away from Γ wasn't calculated.", "The static permittivity is for a cell that keeps its shape, so it leaves out any part from a piezoelectric strain.", "The values leave out spin–orbit coupling.", "The remaining notes are on the crystal's structure and ground state.", "The gap in r²SCAN+rVV10 is typically 20 to 30% too narrow, by our tests.", "With spin–orbit coupling a gap in r²SCAN+rVV10 is usually too narrow, so it needn't be nearer the real one than the gap without."], "caution": "Some of these results are doubtful; see the notes after them.", "structure": {"cell": {"a": 5.756, "c": 10.782}, "sites": [["Hg", "2a", 0, 0, 0], ["Ga", "2b", 0, 0, 0.5], ["Ga", "2c", 0, 0.5, 0.25], ["Se", "8g", 0.2227, 0.24, 0.64]], "relaxed_in": "r²SCAN+rVV10", "starting_structure": "a calculated one from the Materials Project"}, "values": {"static_permittivity": 12.3, "electronic_permittivity": 7.6, "ionic_permittivity": 4.69, "refractive_index": 2.76, "principal_refractive_indices": [2.715, 2.778, 2.778], "birefringence": 0.063, "reflectance_below_the_gap": 0.219, "electronic_polarisability_Å3_per_formula_unit": 29.3, "static_permittivity_tensor": [[12.6, 0, 0], [0, 12.6, 0], [0, 0, 11.6]], "electronic_permittivity_tensor": [[7.72, 0, 0], [0, 7.72, 0], [0, 0, 7.37]], "born_charges_e": [{"site": "Hg", "mean": 2.65, "tensor": [[2.8, -0.31, 0], [0.31, 2.8, 0], [0, 0, 2.35]]}, {"site": "Ga1", "mean": 2.7, "tensor": [[2.76, 0.62, 0], [-0.62, 2.76, 0], [0, 0, 2.57]]}, {"site": "Ga2", "mean": 2.65, "tensor": [[2.49, 0.06, 0], [-0.06, 2.49, 0], [0, 0, 2.99]]}, {"site": "Se", "mean": -2.0, "tensor": [[-2.15, -0.57, -0.51], [-0.39, -1.87, 0.31], [-0.51, 0.51, -1.98]]}], "infrared_active_frequencies_cm-1": [49, 52, 100, 119, 156, 174, 213, 234, 248, 261], "permittivity_that_each_adds": [1.42, 0.21, 0.02, 0.29, 0.66, 0.41, 0.36, 0.88, 0.31, 0.15], "other_optical_frequencies_cm-1": [140, 181, 203], "highest_polar_longitudinal_frequency_cm-1": 274}, "ground_state": {"method": "r²SCAN+rVV10", "program": "dft", "energy_above_hull_meV_per_atom": 0, "magnetic_order": "none"}, "notes_on_the_results": {"notes": ["The least direct gap is only 1.41 eV in r²SCAN+rVV10, whose gaps are usually too narrow, so the electronic permittivity and the figures that grow with it may be too large. In our tests r²SCAN's ε∞ was 7% above measurement in GaAs, but 29% in Cu₂O, whose band edge has d states.", "Of the 4.69 that the ions add to the mean permittivity, 1.42 comes from the vibration at 49 cm⁻¹ (kinetic energy 49% Hg, 38% Se and 13% Ga), 0.88 from that at 234 cm⁻¹ (55% Ga and 45% Se) and 0.66 from that at 156 cm⁻¹ (77% Se and 18% Hg). The polar vibrations' mean frequency, weighted by what each adds and taken over inverse squares, is 78 cm⁻¹.", "The lowest optical vibration's kinetic energy is 49% Hg, 38% Se and 13% Ga, and the highest one's 56% Ga and 44% Se."]}, "run_times": {"this_property": ["r²SCAN+rVV10 finite-difference Γ-point phonons with their ground state (7 atoms, 128 k-points): 3.0 min on 4 vCPUs (Intel Xeon 6975P-C).", "r²SCAN DFPT permittivity and Born charges with their ground state (7 atoms, 128 k-points, further k-points of its own for the field's response): 26 s on 16 vCPUs (AMD EPYC).", "Together these used 19 vCPU-minutes."]}}